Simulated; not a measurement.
{"formula": "BaNi2P4", "space_group": "Immm", "property": "Raman spectrum", "method": {"name": "harmonic modes at Γ, from force constants by perturbation theory in r²SCAN", "program": "The DFT code, with our own scripts for the modes and their symmetries", "known_error": "In our tests on 8 metals, half of 23 measured Raman lines were met within 2.1%, but three were 13 to 15% off."}, "notes": ["Only a few kinds of bond are examined in naming a mode's motion, so it may also stretch others.", "The lines' areas aren't calculated.", "The k-points can move a metal's low modes far: in our tests a denser mesh raised one by half in one metal, and made a large imaginary one real in another."], "caution": "Some of these results are doubtful; see the notes after them.", "structure": {"cell": {"a": 5.805, "b": 6.389, "c": 6.623}, "sites": [["Ba", "2a", 0, 0, 0], ["Ni", "4f", 0.2301, 0.5, 0], ["P", "4h", 0, 0.2495, 0.5], ["P", "4j", 0.5, 0, 0.239]], "relaxed_in": "r²SCAN", "starting_structure": "a calculated one from the Materials Project"}, "values": {"lines_allowed_by_symmetry": 9, "strongest_line_cm-1": null, "strongest_line_percent_of_area": null, "strongest_line_efficiency_1e-9_per_cm_per_sr": null, "total_efficiency_1e-9_per_cm_per_sr": null, "lines": [{"frequency_cm-1": 150, "symmetry": "Ag", "kinetic_energy_and_motion": "Ni 81%, P 19%"}, {"frequency_cm-1": 161, "symmetry": "B1g", "kinetic_energy_and_motion": "Ni 83%, P 17%"}, {"frequency_cm-1": 171, "symmetry": "B3g", "kinetic_energy_and_motion": "P 100%"}, {"frequency_cm-1": 171, "symmetry": "B2g", "kinetic_energy_and_motion": "Ni 70%, P 30%"}, {"frequency_cm-1": 287, "symmetry": "B1g", "kinetic_energy_and_motion": "P 83%, Ni 17%; stretches Ni–P"}, {"frequency_cm-1": 293, "symmetry": "B2g", "kinetic_energy_and_motion": "P 70%, Ni 30%; stretches Ni–P"}, {"frequency_cm-1": 343, "symmetry": "B3g", "kinetic_energy_and_motion": "P 100%; stretches P–P"}, {"frequency_cm-1": 367, "symmetry": "Ag", "kinetic_energy_and_motion": "P 81%, Ni 19%; stretches Ni–P"}, {"frequency_cm-1": 459, "symmetry": "Ag", "kinetic_energy_and_motion": "P 100%; stretches P–P and Ni–P"}], "optical_modes_by_where_symmetry_allows_them": {"Raman": "3Ag + 2B1g + 2B2g + 2B3g", "infrared": "3B1u + 3B2u + 3B3u"}}, "ground_state": {"method": "r²SCAN", "program": "dft", "energy_above_hull_meV_per_atom": 0, "magnetic_order": "none"}, "notes_on_the_results": {"notes": ["In r²SCAN the crystal has no gap, so any laser would be in resonance.", "A separate calculation of its harmonic spectrum, by frozen waves, found no imaginary mode at its own wavevectors."]}, "run_times": {"this_property": ["r²SCAN DFPT Γ-point phonons with their ground state (7 atoms, 9×9×9 k-mesh): 5.9 min on 16 vCPUs (AMD EPYC)."]}}